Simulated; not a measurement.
{"formula": "LaCuMgSe3", "space_group": "P2_1/m", "property": "spin–orbit splittings at the band edges", "method": {"name": "r²SCAN with spin–orbit coupling", "program": "dft", "known_error": "In our tests on 11 semiconductors with no atom heavier than tellurium, r²SCAN's split-off energies were typically 5% under the measured ones (in Carrier and Wei, arXiv:cond-mat/0403409), while its gaps are usually too narrow, and its spin splittings have had only one test against measurement (Sakano et al., arXiv:1205.3005)."}, "notes": ["The bands, and so the gap, were made self-consistent with spin–orbit coupling, with no atom moved.", "The crystal has an inversion, which with time reversal keeps every level twofold, so no band's spins are split.", "Coordinates of k are in the reciprocal axes of the conventional cell.", "The remaining notes are on the crystal's structure and ground state.", "r²SCAN puts Cu's and Ag's filled d levels too high, so such a compound's gap is typically 0.6 to 1.1 eV too narrow, and can close."], "values": {"r²SCAN_gap_without_the_coupling_eV": 1.0, "r²SCAN_gap_with_the_coupling_eV": 0.99, "valence_top_at": "Γ", "conduction_bottom_at": "zone-boundary point k = (0, 0, 0.5)", "valence_spin_splitting_meV": 0, "valence_spin_splitting_coefficient_α_eV_Å": 0, "conduction_spin_splitting_meV": 0, "conduction_spin_splitting_coefficient_α_eV_Å": 0}, "structure": {"cell": {"a": 8.068, "b": 4.011, "c": 8.76, "beta": 103.18}, "sites": [["La", "2e", 0.1872, 0.25, 0.2431], ["Cu", "2e", 0.0754, 0.25, 0.577], ["Mg", "2e", 0.6607, 0.25, 0.1537], ["Se", "2e", 0.1022, 0.25, 0.8629], ["Se", "2e", 0.5688, 0.25, 0.8414], ["Se", "2e", 0.7611, 0.25, 0.478]], "relaxed_in": "r²SCAN", "starting_structure": "a calculated one from the Alexandria database"}, "ground_state": {"method": "r²SCAN", "program": "dft", "energy_above_hull_meV_per_atom": 12, "magnetic_order": "none"}, "notes_on_the_results": {"notes": ["Without the coupling, neither edge is a threefold level that lies clear of the other bands, so no split-off energy is given."]}, "run_times": {"this_property": ["r²SCAN+SOC single point with band energies (12 atoms, 36 k-points, with a search for the band edges over many further k-points): 17 s on 16 vCPUs (AMD EPYC)."]}}